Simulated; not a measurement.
{"formula": "BiScS2", "space_group": "P1", "property": "electronic permittivity and Born charges", "method": {"name": "HSE06 perturbation theory, with the ions held, on the structure from r²SCAN+rVV10", "program": "dft", "known_error": "In our tests of HSE06 on 19 crystals without moments, the electronic permittivity was typically 2% from the measured one, and at worst 35% too low."}, "notes": ["The structure's stability wasn't tested in HSE06.", "The remaining notes are on the crystal's structure and ground state.", "Without spin–orbit coupling, the gap in r²SCAN+rVV10 of a compound of Pb, Bi or Po can be far wider than the real one, as it is in PbTe and Bi₂Te₃.", "With spin–orbit coupling a gap in r²SCAN+rVV10 is usually too narrow, so it needn't be nearer the real one than the gap without."], "caution": "Some of these results are doubtful; see the notes after them.", "values": {"electronic_permittivity": null, "refractive_index": null, "principal_refractive_indices": null, "birefringence": null, "reflectance_below_the_gap": null, "electronic_polarisability_Å3_per_formula_unit": null, "electronic_permittivity_tensor": null, "born_charges_e": null}, "structure": {"cell": {"a": 3.888, "b": 6.368, "c": 8.165, "alpha": 93.1, "beta": 96.23, "gamma": 90.58}, "sites": [["Bi", "1a", 0, 0, 0], ["Bi", "1a", 0.4846, 0.6393, 0.0018], ["Sc", "1a", 0.1082, 0.4348, 0.4988], ["Sc", "1a", 0.6086, 0.9429, 0.505], ["S", "1a", 0.0673, 0.082, 0.3263], ["S", "1a", 0.1505, 0.7876, 0.6719], ["S", "1a", 0.5751, 0.594, 0.3259], ["S", "1a", 0.6464, 0.2917, 0.6642]], "relaxed_in": "r²SCAN+rVV10", "starting_structure": "a calculated one from the Alexandria database"}, "ground_state": {"method": "r²SCAN+rVV10", "program": "dft", "energy_above_hull_meV_per_atom": 54, "magnetic_order": "none"}, "notes_on_the_results": {"notes": ["Those differ slightly, which adds to the error of any difference between the runs, and can by itself fail a check.", "The numbers that follow are only as calculated, and are too unsure to count as results. The response to a field didn't converge with the k-points of our usual mesh, and no finer one was run.", "Electronic permittivity ε∞, with the ions held: principal values of 7.33, 9.27 and 9.80, with a mean of 8.80. Well below the gap and above the vibrations, the mean gives a refractive index of 2.967, and the birefringence is 0.424.", "Born charges in e, as means over directions, with their range over an element's sites: Bi +1.73 to +1.79, Sc +3.72 to +3.98, S −3.13 to −2.61.", "Where the gap without exact exchange is narrow or closed, as it is here, HSE06's electronic permittivity can be far off.", "Spin–orbit coupling closes the gap in r²SCAN+rVV10, so these values, which leave it out, may be far off."]}, "run_times": {"this_property": ["HSE06 single point (8 atoms, 48 k-points): 13 s on 16 vCPUs (AMD EPYC).", "HSE06 DFPT permittivity and Born charges with their ground state (8 atoms, 48 k-points): 16 min on 16 vCPUs (Intel Xeon).", "r²SCAN DFPT permittivity and Born charges with their ground state (8 atoms, 48 k-points): 80 s on 16 vCPUs (Intel Xeon).", "r²SCAN DFPT permittivity and Born charges with their ground state (8 atoms, 108 k-points, 450-point k-mesh for the density and further k-points of its own for the field's response): 8.5 min on 16 vCPUs (Intel Xeon).", "Together these used 6.9 vCPU-hours."]}}